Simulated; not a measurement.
{"formula": "HfTiO4", "space_group": "Cmmm", "property": "surface energy and band edges", "of": {"face": "(1 1 0)", "terminations": ["O, with Ti at 0.88 Å beneath it as cut", "O, with Hf at 0.97 Å beneath it as cut"]}, "method": {"name": "r²SCAN on a slab, with HSE06 for the band edges that are marked so", "program": "dft", "known_error": "In our tests on ten faces, ionisation energies were on average 0.4 eV off in HSE06 and 0.8 in r²SCAN, and up to 1.1 and 1.7 too low (MgO), and seven faces' affinities 0.3 and 0.4 eV off on average, and up to 0.9 and 1.2; the surface energy is untested."}, "notes": ["The cut breaks 6.8 Hf–O (2.09 Å) and 6.8 Ti–O (1.96 Å) bonds per nm², for the two new faces together.", "The slab's two sides differ, so its energy and stress are their means, and any pair of numbers is in the order of the terminations.", "The slab is bare and stoichiometric. A learned potential (PET-OMat) chose its cut and starting positions, from which r²SCAN relaxed it, with its middle held. A reconstruction may have been missed.", "The values leave out spin–orbit coupling.", "The remaining notes are on the crystal's structure and ground state.", "The gap in r²SCAN is typically 20 to 30% too narrow, by our tests."], "caution": "Some of these results are doubtful; see the notes after them.", "structure": {"cell": {"a": 6.633, "b": 6.692, "c": 3.101}, "sites": [["Hf", "2a", 0, 0, 0], ["Ti", "2c", 0.5, 0, 0.5], ["O", "4h", 0.205, 0, 0.5], ["O", "4i", 0, 0.3129, 0]], "relaxed_in": "r²SCAN", "starting_structure": "a calculated one from the Alexandria database", "slab": {"atoms": 30, "thickness_A": 23.6, "surface_cell": {"a": 3.1, "b": 4.71, "gamma": 90.0}}}, "values": {"mean_surface_energy_J_per_m2": 1.24, "ionisation_energy_eV": [7.75, 7.97], "electron_affinity_eV": [5.21, 5.43], "ionisation_energy_hse06_eV": [8.53, 8.76], "electron_affinity_hse06_eV": [4.79, 5.02], "mean_tensile_surface_stress_averaged_over_directions_N_per_m": 0.4, "outer_atoms_move_out_from_slab_middle_A": [{"O": 0.01}, {"O": 0.05}]}, "ground_state": {"method": "r²SCAN", "program": "dft", "energy_above_hull_meV_per_atom": 61, "magnetic_order": "none"}, "notes_on_the_results": {"notes": ["Relaxed in a learned potential, the crystal itself gains a little by distorting, which may have lowered this surface energy by up to 0.06 J/m².", "The surface stress isn't converged with thickness: a thinner slab gives 0.7 N/m.", "The remaining notes are on the crystal's structure and ground state.", "Another structure of this formula, one from the Materials Project in space group P1, lies 32 meV per atom below the crystal."]}, "run_times": {"this_property": ["The learned potential PET-OMat, first guess at the structure, which DFT may not use (6 atoms): 9 s on 4 vCPUs (AMD EPYC).", "The learned potential PET-OMat, screening and relaxations of candidate slabs, 3 runs (at most 128 atoms): from 52 s (1 face) to 6.0 min (13 faces) on 16 vCPUs, summing to 7.8 min.", "r²SCAN relaxation in a fixed cell, 6 runs (cell with vacuum): from 8 s (30 atoms, 18 k-points, 5 steps) to 21 s (30 atoms, 24 k-points, 7 steps) on 16 vCPUs, summing to 91 s.", "r²SCAN single point, 10 runs: from 6 s (6 atoms, 224 k-points) to 29 s (42 atoms, 21 k-points, cell with vacuum) on 4 vCPUs (AMD EPYC), summing to 2.7 min.", "r²SCAN single point, 3 runs (cell with vacuum): from 11 s to 14 s (both of those: 30 atoms, 35 k-points) on 16 vCPUs (AMD EPYC), summing to 39 s.", "r²SCAN single point with band energies, 3 runs (cell with vacuum): from 19 s (42 atoms, 21 k-points, bands at 28 k-points) to 32 s (30 atoms, 35 k-points, bands at 37 k-points) on 16 vCPUs (AMD EPYC), summing to 73 s.", "r²SCAN single point with band energies, 2 runs (6 atoms, bands at 1 k-point): 6 s (128 k-points) and 6 s (147 k-points) on 4 vCPUs (AMD EPYC).", "HSE06 single point with band energies (6 atoms, 128 k-points, bands at 1 k-point): 6 s on 16 vCPUs (AMD EPYC).", "HSE06 single point, 3 runs (cell with vacuum): from 16 s (18 atoms, 12 k-points) to 22 s (30 atoms, 8 k-points) on 16 vCPUs (AMD EPYC), summing to 58 s.", "Together these used 3.5 vCPU-hours.", "These runs were for 3 cuts of its faces together."]}}